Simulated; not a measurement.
{"formula": "NaLiPuBr6", "space_group": "P-31c", "property": "magnetic ground state among collinear orders", "method": {"name": "r²SCAN+rVV10", "program": "dft", "known_error": "On compounds of Ce, Yb and the actinides in our tests, it told rightly whether a magnet has a net moment or is an antiferromagnet in 29 of 41, and gave moments to 30 of 43 that have no magnetic order."}, "notes": ["The moments are spins alone, and a site's is that within a sphere whose radius is about 0.4 of its atom's shortest bond.", "The values with spin–orbit coupling rest on a further run, with no atom moved and the spins started along c. All the others leave it out. A small change in an actinide's spin doesn't show that the coupling matters little.", "A partly filled 5f shell has several states in r²SCAN, and a calculation can end in one that is up to 0.1 eV per atom above the lowest, with another gap and another ranking of the magnetic orders.", "The moments on plutonium are the spins alone, without the orbital moment, which opposes the spin and is usually as large or larger. The real moments on plutonium, and their order, may be quite different, or they may vanish.", "r²SCAN puts the filled 5f levels of plutonium too high and the empty ones too low, so the real gap may be much wider than r²SCAN's, as it was by 1.5 to 2 eV in our tests of three dioxides."], "caution": "Some of these results are doubtful; see the notes after them.", "values": {"magnetic_order": "ferromagnetic", "kind_of_order_is_decided_in_this_method": false, "net_moment_μB_per_formula_unit": 4.0, "magnetisation_T": 0.17, "site_moments_μB": {"Pu": 4.02, "Br": -0.04}, "with_spin_orbit": {"sizes_of_spin_moments_μB": {"Pu": 3.82}, "net_spin_moment_μB_per_formula_unit": 3.86}, "without_it_on_the_same_k_points": {"sizes_of_spin_moments_μB": {"Pu": 4.02}, "net_spin_moment_μB_per_formula_unit": 4.0}, "list_of_orders": [{"order": "parallel spins", "energy_meV_per_magnetic_atom": 0}, {"order": "spins opposed in none of the Pu–Pu pairs at 6.87 Å and half at 7.65 Å", "energy_meV_per_magnetic_atom": 0.5}, {"order": "spins opposed in 2/3 of the Pu–Pu pairs at 6.87 Å and 1/3 at 7.65 Å", "energy_meV_per_magnetic_atom": 0.5}, {"order": "spins opposed in 2/3 of the Pu–Pu pairs at 6.87 Å and half at 7.65 Å", "energy_meV_per_magnetic_atom": 0.7}]}, "structure": {"cell": {"a": 6.875, "c": 13.073}, "sites": [["Na", "2b", 0, 0, 0], ["Li", "2c", "1/3", "2/3", 0.25], ["Pu", "2d", "2/3", "1/3", 0.25], ["Br", "12i", -0.0025, 0.3511, 0.6273]], "relaxed_in": "r²SCAN+rVV10", "starting_structure": "a calculated one from the Alexandria database"}, "ground_state": {"method": "r²SCAN+rVV10", "program": "dft", "energy_above_hull_meV_per_atom": 4}, "notes_on_the_results": {"notes": ["By their coarse meshes of k-points, the list's energies can be several meV off.", "The lowest orders that were compared lie within 1 meV per magnetic atom of each other, so in this method the crystal would order only below about 10 K, if at all, unless other pairs of spins couple more strongly.", "The magnetic order is undecided, since the lowest states are too close to rank with confidence. One of them has opposed spins and no net moment, and the values are for another.", "This is the lowest state found from six collinear starts. The list's distances and energies, per Pu, are from rougher runs with fewer k-points, on the structure relaxed from parallel spins. With the full k-points, and relaxed only where that promised a gain, the best other state lies 0.5 meV per Pu higher. The gap depends on the order: in r²SCAN+rVV10 and on the same k-points, another state, with opposed spins and no net moment, has a gap that is 0.11 eV wider. In the rougher runs, an opposed order at +1.1 meV per Pu has a gap in r²SCAN+rVV10 that is 0.19 eV wider than parallel spins'. The list leaves out further states, from +0.9 up."]}}